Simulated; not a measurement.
{"material": "amorphous Ta₇₂Hf₂₂Zr₆ oxide", "family": "optical oxide films and glasses", "design": {"base": "Ta", "second": "Hf", "second_percent": 22, "third": "Zr", "third_percent": 6, "fourth": null, "fourth_percent": 0}, "nominal_atomic_percent": {"Hf": 6.55, "O": 70.24, "Ta": 21.43, "Zr": 1.79}, "method": "One cell of this glass, which learned potentials quenched from the melt and DFT then relaxed. One cell's values scatter about the glass's. Springs kept the hot anions from pairing. So fast a quench leaves more disorder than a real glass has, and the composition may really crystallise or unmix. VASP then calculated the cells in r²SCAN+rVV10 at one k-point, without spin. A cell counts as relaxed if no force is over 0.15 eV/Å. A learned potential proposes how the ions follow a strain or a field, and directions in which it slides are pinned. That can leave one cell's modulus a fifth too high. The moduli are Voigt's averages, an upper bound. Neighbours are counted within 1.32 times the cation's usual distance to its three nearest anions, and their means are over the cations. The mean bond length averages each kind of bond's median. The formation energy is from the elements' crystals and molecules, whose runs had their own cutoff and k-meshes, with no correction. The electrons' responses are plain r²SCAN's. The spectrum is of independent electrons on a finer mesh, with the empty bands raised by HSE06's shift. Tauc's line is fitted where α is 30,000 to 200,000 per cm, and no gap is given where it ends well below the cells' lowest transitions. The index is at 633 nm, from ε∞ in a finite field, with that spectrum's dispersion.", "check_against_measurements": {"summary": "Against measurements on dense films and bulk glasses of oxides and oxynitrides, this method's mean error, and its root-mean-square error in a change, were: density 1% low and 5% (45 cases); Young's modulus 18% low and 21% (29 cases); index 1% high and 3% (34 cases); dielectric constant κ 3% low and 37% (76 cases); Tauc gap 13% low and 23% (31 cases, and 1 with no value). Over amorphous materials of all sorts, they were 1% high and 2% for 50 bond lengths, and 1% high and 13% for 53 coordination numbers. No formation energy or thermal conductivity was compared.", "properties": {"density": {"bar": "met", "least_change_taken_as_resolved": "12%"}, "Young's modulus": {"bar": "missed, with an error in a change of 21% (23% among films), against a bar of 11% and 64% for predicting no change", "least_change_taken_as_resolved": "26%"}, "refractive index": {"bar": "missed, with an error in a change of 4.1% among films, against a bar of 3.5% and 19% for predicting no change", "least_change_taken_as_resolved": "7%"}, "dielectric constant κ": {"bar": "missed, with an error in a change of 37% (45% among films), against a bar of 15% and 90% for predicting no change", "least_change_taken_as_resolved": "57%"}, "Tauc gap": {"bar": "missed, with an error in a change of 23%, against a bar of 9% and 39% for predicting no change", "least_change_taken_as_resolved": "26%"}, "mean bond length": {"bar": "missed, with an error in a change of 2.7% among films, against a bar of 2% and 22% for predicting no change", "least_change_taken_as_resolved": "4%"}, "mean coordination number": {"bar": "missed, with an error in a change of 13% (15% among films), against a bar of 10% and 69% for predicting no change", "least_change_taken_as_resolved": "17%"}}}, "atoms_in_the_cell": {"Hf": 6, "O": 71, "Ta": 22, "Zr": 2}, "density_g_per_cm3": 7.615, "youngs_modulus_gpa": 82.989, "mean_coordination": 5.833, "mean_bond_length_angstrom": 1.997, "formation_energy_ev_per_atom": -3.17, "bulk_modulus_gpa": 63.873, "shear_modulus_gpa": 32.33, "failures": [], "structure_from_the_learned_potential": {"cubic_cell_side_angstrom": 11.291, "positions_angstrom": {"Hf": [[7.885, 10.08, 8.4], [1.48, 10.904, 4.52], [8.1, 0.565, 5.281], [5.144, 8.086, 2.124], [10.379, 2.948, 11.07], [10.652, 9.943, 7.066]], "O": [[5.061, 10.302, 10.899], [10.814, 0.986, 10.443], [7.064, 1.725, 0.889], [8.853, 0.537, 3.336], [2.043, 7.691, 7.772], [7.514, 6.164, 7.356], [1.896, 4.624, 2.383], [1.297, 9.236, 3.549], [6.368, 4.324, 0.81], [6.192, 4.983, 9.225], [7.337, 8.017, 2.44], [3.372, 11.181, 4.321], [6.956, 10.324, 1.407], [11.05, 8.04, 6.23], [4.633, 7.317, 8.487], [9.707, 10.674, 1.366], [1.882, 2.756, 7.857], [7.765, 7.593, 5.134], [6.266, 1.198, 5.247], [9.989, 2.587, 1.676], [5.099, 1.629, 10.732], [9.874, 6.595, 4.655], [3.238, 4.834, 4.927], [0.555, 7.436, 1.563], [3.282, 8.608, 1.542], [10.756, 3.131, 8.843], [4.722, 6.402, 2.956], [0.862, 7.181, 10.43], [9.264, 2.209, 5.08], [3.611, 3.233, 0.835], [8.51, 3.351, 10.389], [3.289, 2.346, 5.363], [5.557, 7.52, 0.178], [6.396, 0.264, 9.027], [4.339, 2.189, 7.886], [1.221, 4.47, 6.224], [3.619, 5.167, 7.994], [0.297, 0.399, 7.816], [9.663, 8.612, 3.139], [10.76, 10.196, 5.028], [2.92, 5.573, 10.926], [0.888, 9.999, 0.058], [6.821, 8.679, 9.337], [1.686, 10.139, 6.465], [3.075, 8.198, 10.215], [1.122, 6.724, 4.227], [7.268, 5.307, 3.716], [8.735, 6.077, 10.764], [4.901, 1.031, 2.193], [9.705, 4.777, 6.397], [10.066, 9.914, 9.042], [4.123, 10.21, 8.441], [10.321, 6.284, 8.161], [7.61, 10.042, 4.409], [8.934, 8.578, 7.333], [4.2, 8.802, 5.945], [1.24, 2.77, 10.864], [9.552, 6.159, 1.929], [1.222, 5.233, 8.823], [5.199, 3.321, 3.218], [0.522, 1.15, 3.674], [11.278, 4.806, 0.206], [6.561, 9.86, 6.78], [11.179, 3.839, 3.925], [5.515, 6.761, 5.793], [9.874, 8.454, 11.245], [5.339, 9.179, 3.758], [8.97, 11.193, 6.969], [5.256, 4.274, 6.381], [2.591, 0.751, 9.532], [8.309, 10.927, 10.422]], "Ta": [[9.189, 6.765, 6.621], [11.143, 8.275, 4.331], [2.037, 4.221, 0.539], [0.959, 1.575, 9.033], [10.299, 2.196, 3.514], [8.417, 6.71, 3.337], [8.39, 10.04, 2.612], [10.293, 10.343, 10.896], [3.213, 3.586, 6.736], [7.405, 4.793, 10.627], [5.62, 5.816, 7.51], [6.65, 0.204, 11.172], [5.35, 2.653, 1.358], [4.487, 0.834, 9.101], [1.433, 4.948, 4.237], [1.778, 8.405, 0.457], [5.114, 8.575, 10.052], [6.197, 8.726, 5.356], [2.549, 6.445, 9.159], [11.085, 4.592, 7.636], [3.077, 9.172, 7.262], [10.483, 6.697, 0.296]], "Zr": [[5.298, 5.122, 4.299], [4.648, 1.359, 4.182]]}}, "structure_relaxed_by_dft": {"cubic_cell_side_angstrom": 11.158, "positions_angstrom": {"Hf": [[7.864, 9.994, 8.378], [1.497, 10.746, 4.561], [7.919, 0.491, 5.311], [5.163, 8.008, 2.057], [10.205, 2.949, 11.034], [10.578, 9.727, 7.073]], "O": [[4.994, 10.253, 10.738], [10.686, 0.993, 10.42], [6.943, 1.785, 0.974], [8.725, 0.503, 3.404], [1.952, 7.322, 7.494], [7.472, 6.012, 7.323], [1.844, 4.485, 2.269], [1.322, 9.133, 3.49], [6.32, 4.405, 0.883], [6.01, 4.844, 9.139], [7.277, 7.895, 2.404], [3.387, 10.92, 4.271], [6.825, 10.206, 1.427], [10.928, 7.834, 6.174], [4.56, 7.19, 8.354], [9.662, 10.723, 1.471], [1.738, 2.728, 7.71], [7.755, 7.473, 5.121], [6.119, 1.207, 5.066], [9.79, 2.599, 1.759], [5.092, 1.719, 10.54], [9.832, 6.385, 4.589], [3.242, 4.737, 4.833], [0.575, 7.303, 1.468], [3.383, 8.543, 1.252], [10.589, 3.025, 8.821], [4.67, 6.342, 2.866], [0.587, 7.264, 10.124], [9.097, 2.145, 5.15], [3.645, 3.588, 0.452], [8.363, 3.4, 10.321], [3.048, 2.25, 5.18], [5.566, 7.366, 0.092], [6.409, 0.343, 8.941], [4.236, 2.13, 7.66], [1.289, 4.51, 6.178], [3.594, 5.023, 7.878], [0.358, 0.282, 7.872], [9.583, 8.444, 3.099], [10.666, 10.007, 5.033], [2.706, 6.092, 10.973], [0.905, 9.824, 0.086], [6.657, 8.597, 9.122], [1.695, 9.88, 6.493], [2.927, 8.328, 9.68], [1.193, 6.634, 4.108], [7.241, 5.139, 3.711], [8.573, 6.187, 10.447], [4.58, 1.121, 1.982], [9.644, 4.607, 6.412], [9.961, 9.72, 9.054], [4.175, 10.156, 8.276], [10.36, 6.145, 8.103], [7.542, 9.859, 4.335], [8.86, 8.404, 7.342], [4.208, 8.704, 5.999], [1.201, 2.761, 10.834], [9.362, 6.023, 1.812], [1.332, 4.929, 9.057], [5.02, 3.319, 3.101], [0.505, 1.088, 3.697], [11.057, 4.82, 0.165], [6.601, 9.887, 6.64], [11.052, 3.749, 3.98], [5.483, 6.665, 5.711], [9.553, 8.478, 0.242], [5.263, 9.031, 3.742], [8.958, 11.029, 6.956], [5.236, 4.148, 6.251], [2.624, 0.806, 9.515], [8.239, 10.838, 10.373]], "Ta": [[9.162, 6.618, 6.56], [11.062, 8.134, 4.275], [1.931, 4.384, 0.402], [0.955, 1.559, 9.022], [10.113, 2.102, 3.571], [8.363, 6.559, 3.296], [8.326, 9.882, 2.559], [10.216, 10.266, 10.879], [3.155, 3.486, 6.573], [7.266, 4.856, 10.51], [5.591, 5.664, 7.391], [6.57, 0.279, 11.073], [5.201, 2.749, 1.226], [4.463, 0.832, 8.941], [1.43, 4.844, 4.146], [1.795, 8.179, 0.332], [5.011, 8.51, 9.929], [6.162, 8.622, 5.323], [2.546, 6.316, 8.959], [11.055, 4.441, 7.614], [3.066, 8.909, 7.342], [10.256, 6.725, 0.165]], "Zr": [[5.265, 5.051, 4.197], [4.496, 1.327, 4.005]]}}, "run_times": ["melt and quench on the learned potential PET-MAD-S 1.6 (with VASP's single points, to correct its pressure), 6 runs (101 to 104 atoms): 6,402 to 12,570 s each on 4 vCPUs (AMD EPYC, Intel Xeon).", "r²SCAN+rVV10 relaxation in VASP, 6 runs (101 to 104 atoms): 387 to 5,026 s each on 16 vCPUs (AMD EPYC, Intel Xeon).", "r²SCAN response to a field in VASP, 4 runs (101 to 104 atoms): 1,949 to 3,487 s each on 16 vCPUs (AMD EPYC).", "r²SCAN+rVV10 force constants in VASP, 4 runs (101 to 104 atoms): 601 to 921 s each on 16 vCPUs (AMD EPYC, Intel Xeon).", "r²SCAN+rVV10 elastic constants in VASP, 6 runs (101 to 104 atoms): 1,292 to 1,478 s each on 16 vCPUs (AMD EPYC, Intel Xeon).", "HSE06 levels in VASP, 4 runs (101 to 104 atoms): 314 to 1,275 s each on 16 vCPUs (AMD EPYC, Intel Xeon).", "r²SCAN optical spectrum in VASP, 4 runs (101 to 104 atoms): 745 to 1,023 s each on 16 vCPUs (AMD EPYC)."]}